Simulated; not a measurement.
{"formula": "Sc3PSe2", "space_group": "Immm", "property": "plasma frequency and Fermi velocity", "method": {"name": "r²SCAN", "program": "The DFT code and BoltzTraP2 26.3.1", "known_error": "In our tests on 28 metals, its plasma frequencies missed the measured ones by 13% in the median and were mostly too high, most of all in the magnets Fe and FeSn, at 1.7 and 2.6 times the measured."}, "notes": ["BoltzTraP2 interpolated the bands from 711 irreducible k-points. The sums over the Fermi surface are at 300 K, without spin–orbit coupling. The plasma frequency is Drude's, unscreened. All electrons are taken to have one mean free path λ, which isn't calculated. Correlations that make electrons heavier are left out."], "values": {"plasma_frequency_eV": 4.32, "rms_fermi_velocity_1e5_m_per_s": 5.74, "resistivity_times_mean_free_path_1e-16_ohm_m2": 15.8, "lowest_plasma_frequency_eV": 2.9, "highest_plasma_frequency_eV": 5.25, "resistivity_times_mean_free_path_along_best_axis_1e-16_ohm_m2": 11.5, "resistivity_times_mean_free_path_along_worst_axis_1e-16_ohm_m2": 30.3}, "structure": {"cell": {"a": 3.813, "b": 5.375, "c": 11.638}, "sites": [["Sc", "2a", 0, 0, 0], ["Sc", "4i", 0, 0, 0.3512], ["P", "2d", 0.5, 0, 0.5], ["Se", "4j", 0.5, 0, 0.1708]], "relaxed_in": "r²SCAN", "starting_structure": "a calculated one from the Alexandria database"}, "ground_state": {"method": "r²SCAN", "program": "dft", "energy_above_hull_meV_per_atom": 10, "magnetic_order": "none"}, "notes_on_the_results": {"notes": ["The plasma frequency is 5.25 eV along b, 4.46 along a and 2.90 along c, with a root mean square of 4.32. On their own k-mesh, these sums have 0.43 states per eV and atom at the Fermi level.", "The resistivity times λ is 11.5 × 10⁻¹⁶ Ω m² along b, 14.2 along a and 30.3 along c, with a harmonic mean of 15.8.", "The remaining notes are on the crystal's structure and ground state.", "Another structure of this formula, one from Alexandria in space group C2/m, lies 9 meV per atom below the crystal."]}, "run_times": {"this_property": ["r²SCAN single point with band energies (6 atoms, 432 k-points, bands at 110 k-points): 14 s on 4 vCPUs (AMD EPYC).", "r²SCAN single point with band energies, 4 runs (6 atoms, 432 k-points): from 9 s (bands at 290 k-points) to 12 s (bands at 711 k-points) on 16 vCPUs (AMD EPYC), summing to 40 s.", "BoltzTraP2, band interpolation and Boltzmann transport, 3 runs (6 atoms, 4 bands): from 5 s (110 irreducible k-points) to 7 s (711 irreducible k-points) on 4 vCPUs (AMD EPYC), summing to 18 s.", "Together these used 13 vCPU-minutes."]}}